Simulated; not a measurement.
{"formula": "C18H20N2O4S2", "space_group": "P-1", "property": "orbital make-up of the electronic states", "method": {"name": "r²SCAN+rVV10, with Löwdin's projections of the states", "program": "our DFT code", "known_error": "In our tests on 61 crystals, our DFT code and VASP agreed within 0.05 eV on a centre and 1 point on a share nine times in ten, but another choice of orbitals often changes a share by 10 to 60% of itself, and typically moves a centre by 0.1 eV, or by 0.3 for an early metal's d and 0.7 for a metal's p."}, "notes": ["Our DFT code projects the states on free atoms' orbitals, made orthogonal by Löwdin's method, and our own script averages over energy, so counts and shares are approximate.", "A shell's centre is the mean energy of the middle 80% of its filled states, over all its element's atoms, and its marks are the means around their 10% and 90% points. Its count includes its share of the bonds, so a formally empty shell has one too.", "Energies are from the valence-band top, and states are counted down to −12 eV. A shell may have gaps between its marks, so its centre is a mean and needn't be a level. Weight in a distant band can pull a mark far out, and the centre too.", "The shares of the highest filled and the lowest empty state are means over any states that are degenerate with them. Those within 0.3 eV can differ, since a flatter band nearby can outweigh that state.", "The rest of the states lies in shells that aren't named, such as most elements' outer s, or in no orbital, as between the atoms.", "The remaining notes are on the crystal's structure and ground state.", "In a crystal of molecules, the gap in r²SCAN+rVV10 was typically 35 to 45% narrower than by G₀W₀ in our tests."], "caution": "Some of these results are doubtful; see the notes after them.", "values": {"filled_shells": {"C 2p": {"electrons_per_atom": 2.9, "centre_eV": -4.54, "lower_mark_eV": -9.0, "upper_mark_eV": -0.9}, "H 1s": {"electrons_per_atom": 0.7, "centre_eV": -5.26, "lower_mark_eV": -9.4, "upper_mark_eV": -1.9}, "O 2p": {"electrons_per_atom": 4.8, "centre_eV": -2.91, "lower_mark_eV": -6.4, "upper_mark_eV": -1.3}, "N 2p": {"electrons_per_atom": 3.6, "centre_eV": -2.71, "lower_mark_eV": -8.0, "upper_mark_eV": -0.3}, "S 3p": {"electrons_per_atom": 1.7, "centre_eV": -6.52, "lower_mark_eV": -10.0, "upper_mark_eV": -4.2}}, "shares_within_0.3_eV_of_the_valence_band_top_percent": {"C 2p": 61, "N 2p": 29, "H 1s": 5, "O 2p": 1, "the rest": 3}, "shares_within_0.3_eV_of_the_conduction_band_bottom_percent": {"C 2p": 70, "N 2p": 20, "S 3p": 1, "O 2p": 1, "H 1s": 1, "the rest": 6}, "shares_of_the_highest_filled_state_percent": {"C 2p": 69, "N 2p": 24, "H 1s": 3, "O 2p": 1, "the rest": 2}, "shares_of_the_lowest_empty_state_percent": {"C 2p": 71, "N 2p": 21, "S 3p": 1, "O 2p": 1, "H 1s": 1, "the rest": 5}}, "structure": {"cell": {"a": 6.837, "b": 7.888, "c": 8.526, "alpha": 90.67, "beta": 68.83, "gamma": 88.21}, "sites": [["C", "2i", 0.0276, 0.066, 0.1738], ["C", "2i", 0.0696, 0.18, 0.6568], ["C", "2i", 0.116, 0.057, 0.7555], ["C", "2i", 0.1165, 0.8192, 0.3741], ["C", "2i", 0.1711, 0.5016, 0.7315], ["C", "2i", 0.2181, 0.0653, 0.2001], ["C", "2i", 0.2593, 0.943, 0.3024], ["C", "2i", 0.3789, 0.1874, 0.1206], ["C", "2i", 0.4678, 0.5871, 0.0446], ["H", "2i", -0.0036, 0.1619, 0.0952], ["H", "2i", 0.0115, 0.5457, 0.7492], ["H", "2i", 0.1503, 0.7226, 0.4508], ["H", "2i", 0.1819, 0.4475, 0.8456], ["H", "2i", 0.2619, 0.0605, 0.7781], ["H", "2i", 0.2816, 0.6027, 0.6849], ["H", "2i", 0.3241, 0.6358, 0.0276], ["H", "2i", 0.4042, 0.943, 0.3266], ["H", "2i", 0.4321, 0.5718, 0.1793], ["H", "2i", 0.5212, 0.1752, 0.1522], ["O", "2i", 0.2177, 0.405, 0.4244], ["O", "2i", 0.4572, 0.2762, 0.5542], ["N", "2i", 0.3606, 0.2997, 0.0206], ["S", "2i", 0.2495, 0.3415, 0.5721]], "relaxed_in": "r²SCAN+rVV10", "starting_structure": "a measured one from the Crystallography Open Database"}, "ground_state": {"method": "r²SCAN+rVV10", "program": "our DFT code", "energy_above_hull_meV_per_atom": 231, "magnetic_order": "none"}, "notes_on_the_results": {"notes": ["What a shell has below the lowest energy that is counted, as in the 2s bands of N, O and F, is left out, so its count can be short. That limit may run through a band here, so the marks and centres of S 3p may depend on it.", "The remaining notes are on the crystal's structure and ground state.", "Its volume ends 7% smaller than in the measured structure from which it began. The calculation leaves out thermal and zero-point expansion."]}, "run_times": {"this_property": ["Our DFT code, r²SCAN+rVV10 single point with density of states (46 atoms, 4×4×4 k-mesh, 441-point k-mesh for the density of states): 91 s on 16 vCPUs (AMD EPYC)."]}}